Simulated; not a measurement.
{"formula": "Mn3Ge", "space_group": "I4/mmm", "property": "plasma frequency and Fermi velocity", "method": {"name": "r²SCAN", "program": "The DFT code and BoltzTraP2 26.3.1", "known_error": "In our tests on 28 metals, its plasma frequencies missed the measured ones by 13% in the median and were mostly too high, most of all in the magnets Fe and FeSn, at 1.7 and 2.6 times the measured."}, "notes": ["BoltzTraP2 interpolated the bands from 330 irreducible k-points. The sums over the Fermi surface are at 300 K, without spin–orbit coupling. The plasma frequency is Drude's, unscreened. All electrons are taken to have one mean free path λ, which isn't calculated. Correlations that make electrons heavier are left out.", "These are the figures of the magnetic order that is given, and can change much with that order.", "The remaining notes are on the crystal's structure and ground state.", "r²SCAN can give a metal moments that are too large, or that the real one lacks, and can choose the wrong order.", "r²SCAN's large moments on Mn made several metals' volumes over 5% too large in our tests."], "structure": {"cell": {"a": 3.754, "c": 7.286}, "sites": [["Mn", "2a", 0, 0, 0], ["Mn", "4d", 0, 0.5, 0.25], ["Ge", "2b", 0, 0, 0.5]], "relaxed_in": "r²SCAN", "starting_structure": "a calculated one from the Open Quantum Materials Database"}, "values": {"plasma_frequency_eV": 3.78, "rms_fermi_velocity_1e5_m_per_s": 3.84, "resistivity_times_mean_free_path_1e-16_ohm_m2": 13.9, "lowest_plasma_frequency_eV": 3.66, "highest_plasma_frequency_eV": 3.84, "resistivity_times_mean_free_path_along_best_axis_1e-16_ohm_m2": 13.5, "resistivity_times_mean_free_path_along_worst_axis_1e-16_ohm_m2": 15.0, "spin_polarisation_of_current_percent": -50}, "ground_state": {"method": "r²SCAN", "program": "dft", "energy_above_hull_meV_per_atom": 0, "magnetic_order": "ferrimagnetic"}, "notes_on_the_results": {"notes": ["The plasma frequency is 3.84 eV in the ab plane and 3.66 along c, with a root mean square of 3.78.", "The resistivity times λ is 13.5 × 10⁻¹⁶ Ω m² in the ab plane and 15.0 along c, with a harmonic mean of 13.9.", "The mean plasma frequency is 1.90 eV for the majority spin and 3.27 eV for the minority spin, which add in squares. In these sums the two spins have 0.10 and 0.38 states per eV and atom, with root-mean-square velocities of 4.26 and 3.72 × 10⁵ m/s. With one relaxation time, the current's spin polarisation is 50%, in favour of the minority spin."]}, "run_times": {"this_property": ["r²SCAN single point with band energies, 3 runs (4 atoms, 4,500 k-points, spin-polarised): from 7 s (bands at 320 k-points) to 10 s (bands at 163 k-points) on 16 vCPUs (AMD EPYC), summing to 25 s.", "BoltzTraP2, band interpolation and Boltzmann transport, 2 runs (4 atoms, 6 bands): 11 s (163 irreducible k-points) and 13 s (330 irreducible k-points) on 4 vCPUs (AMD EPYC).", "Together these used 8.3 vCPU-minutes."]}}